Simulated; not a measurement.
{"formula": "Cs3La3CeS8", "space_group": "R-3m", "property": "refractive index and optical absorption", "method": {"name": "r²SCAN+rVV10 by independent particles, moved to HSE06's gap, without excitons, local fields, phonons or spin–orbit coupling", "program": "dft", "known_error": "In our tests on 54 crystals with direct gaps over 1.2 eV, it missed the refractive index measured below the gap by 3% on average, while Abbe numbers were about a quarter too high, and absorption near the edge was often only half the measured."}, "notes": ["The onsets share the error of HSE06's gap. In our three tests on gaps that end in an empty f level, HSE06 without spin–orbit coupling lay 0 to 1.1 eV above the measured optical gap.", "Coordinates of k are in the reciprocal axes of the conventional cell.", "The remaining notes are on the crystal's structure and ground state.", "r²SCAN leaves the 4f electron of trivalent Ce at the Fermi level, which can make an insulator a metal. A partly filled 4f shell has several states in r²SCAN, and a calculation can end in one that is up to 0.1 eV per atom above the lowest.", "The gap in r²SCAN+rVV10 is typically 20 to 30% too narrow, by our tests."], "caution": "Some of these results are doubtful; see the notes after them.", "structure": {"cell": {"a": 8.499, "c": 24.327}, "sites": [["Cs", "9d", 0.5, 0, 0.5], ["La", "9e", 0.5, 0, 0], ["Ce", "3a", 0, 0, 0], ["S", "6c", 0, 0, 0.2708], ["S", "18h", 0.1584, 0.8416, 0.0599]], "relaxed_in": "r²SCAN+rVV10", "starting_structure": "a calculated one from the Alexandria database"}, "values": {"refractive_index_at_long_wavelengths": 2.1, "electronic_permittivity": 4.42, "refractive_index_at_589_nm": 2.23, "refractive_index_at_589_nm_by_polarisation": {"across c": 2.29, "along c": 2.09}, "birefringence_at_long_wavelengths": 0.139, "birefringence_at_589_nm": 0.196, "abbe_number": null, "onset_of_direct_absorption_at_1_per_μm_eV": 2.75, "onset_above_band_gap_eV": 0.21, "onset_of_direct_absorption_at_10_per_μm_eV": 2.93, "direct_absorption_at_589_nm_per_μm": 0, "efficiency_of_an_ideal_solar_cell_0.5_μm_thick_by_direct_absorption_percent": 7.4}, "ground_state": {"method": "r²SCAN+rVV10", "program": "dft", "energy_above_hull_meV_per_atom": 29, "magnetic_order": "none"}, "notes_on_the_results": {"notes": ["Every transition is moved up by 1.09 eV, which makes the least direct gap 2.59 eV, as in HSE06. The band gap in HSE06 is 2.54 eV, and without phonons nothing is absorbed between the two.", "The transition across r²SCAN+rVV10's least direct gap, at the zone-boundary point k = (0, 0.5, 1), is forbidden or nearly so: its Kane energy 2|p|²/m is under 0.01 eV. The first transition at that point whose mean Kane energy is 1 eV or more lies 2.17 eV higher.", "Some polarisation reaches 1 per μm at 2.74 eV, and at 2.82 eV all of them do, a spread of 0.08 eV. By axis, it is first reached at 2.74 eV across c and 2.82 eV along c.", "Up to 10 eV, the mean ε₂, smoothed by 0.1 eV, has peaks of 1.7 at 3.2 eV, 4.1 at 5.1 eV, 4.4 at 5.7 eV and 6.8 at 7.9 eV.", "The mean index rises by 0.1463 from 656 to 486 nm, for an Abbe number of 8.4, which doesn't count, since the crystal absorbs at or near those wavelengths.", "Sunlight (AM1.5G) offers 5.8 mA/cm² above the band gap of 2.54 eV, of which a film 500 nm thick on a mirror, with no reflection at its front, absorbs 3.6 by direct transitions. With only the radiative loss of a perfect absorber with that gap, a film's efficiency would be 7.4%.", "r²SCAN+rVV10 misplaces the f levels of La and Ce, so the transitions from or to them are unreliable.", "Spin–orbit coupling, which is left out, narrows the band gap by 0.09 eV, and may move the onsets by as much.", "The remaining notes are on the crystal's structure and ground state.", "Its Ce comes out tetravalent, with no moment, which is doubtful in a compound without N, O, F or Cl: in our tests Ce was trivalent in all 30 such compounds that had a gap and a measured structure, though most of their formulas ask for that. So the real crystal, if it exists, may have moments on Ce, and then a narrower gap or none, whatever the method's usual error."]}, "run_times": {"this_property": ["HSE06 single point with band energies (15 atoms, 50 k-points, bands at 2 k-points): 2.7 min on 32 vCPUs (AMD EPYC).", "r²SCAN+rVV10 single point with independent-particle optics (15 atoms, 50 k-points, 195 bands, k·p interpolation between the k-points): 94 s on 4 vCPUs (AMD EPYC).", "r²SCAN+rVV10 single point with independent-particle optics (15 atoms, 50 k-points, 1 k-point for the optics, 73 empty bands): 48 s on 4 vCPUs (AMD EPYC).", "Together these used 95 vCPU-minutes."]}}